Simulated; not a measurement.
{"formula": "Sr2AlSbS5", "space_group": "Cmc2_1", "property": "dielectric response", "method": {"name": "r²SCAN perturbation theory, at 0 K", "program": "dft", "known_error": "In our tests against measurements, in r²SCAN, electronic permittivities of main-group and closed-shell compounds were typically 4% too high (65 crystals)."}, "notes": ["The indices and the reflectance, at normal incidence, hold well below the gap and above the vibrations, and the polarisability is by Clausius and Mossotti's relation. A single permittivity is a mean over directions, and the single index and the reflectance follow from the mean electronic permittivity. The principal indices are listed lowest first, and the birefringence is their spread.", "Tensors have x along a and y in the plane of a and b, and a Born tensor is that of the atom at its site's listed position, with a row for each direction of the field. An element's sites are numbered in the structure's order.", "The listed frequencies are harmonic, at Γ and transverse, with each degenerate set given once, and a negative one is imaginary. Stability away from Γ wasn't calculated.", "The values leave out spin–orbit coupling.", "The remaining notes are on the crystal's structure and ground state.", "The gap in r²SCAN is typically 20 to 30% too narrow, by our tests."], "caution": "Some of these results are doubtful; see the notes after them.", "values": {"static_permittivity": null, "electronic_permittivity": 6.06, "ionic_permittivity": null, "refractive_index": 2.46, "principal_refractive_indices": [2.363, 2.383, 2.63], "birefringence": 0.267, "reflectance_below_the_gap": 0.178, "electronic_polarisability_Å3_per_formula_unit": 32.6, "static_permittivity_tensor": null, "electronic_permittivity_tensor": [[6.92, 0, 0], [0, 5.68, 0], [0, 0, 5.59]], "born_charges_e": [{"site": "Sr1", "mean": 2.69, "tensor": [[2.33, 0, 0], [0, 2.72, 0.17], [0, 0.44, 3.01]]}, {"site": "Sr2", "mean": 2.68, "tensor": [[2.49, 0, 0], [0, 2.81, -0.27], [0, 0.4, 2.74]]}, {"site": "Al", "mean": 2.4, "tensor": [[2.85, 0, 0], [0, 2.59, -0.03], [0, 0.58, 1.76]]}, {"site": "Sb", "mean": 4.22, "tensor": [[6.46, 0, 0], [0, 3.11, -0.6], [0, -0.48, 3.09]]}, {"site": "S1", "mean": -2.18, "tensor": [[-2.62, 0, 0], [0, -2.46, -0.1], [0, -0.09, -1.45]]}, {"site": "S2", "mean": -2.8, "tensor": [[-4.5, 0, 0], [0, -1.25, 0.15], [0, 0.08, -2.65]]}, {"site": "S3", "mean": -2.82, "tensor": [[-3.53, 0, 0], [0, -2.26, -0.43], [0, -0.5, -2.68]]}, {"site": "S4", "mean": -2.12, "tensor": [[-1.63, 0, 0], [0, -2.89, -0.32], [0, -0.09, -1.83]]}, {"site": "S5", "mean": -2.07, "tensor": [[-1.85, 0, 0], [0, -2.37, -0.07], [0, 0.27, -1.99]]}], "infrared_active_frequencies_cm-1": [-45, 45, 62, 65, 81, 82, 84, 86, 94, 100, 103, 110, 111, 124, 128, 134, 150, 150, 170, 174, 186, 187, 190, 196, 199, 204, 212, 222, 224, 245, 253, 253, 269, 311, 312, 321, 324, 358, 427, 436, 471, 490], "permittivity_that_each_adds": null, "other_optical_frequencies_cm-1": [-27, 74, 84, 89, 139, 186, 192, 210, 357], "highest_polar_longitudinal_frequency_cm-1": 491}, "structure": {"cell": {"a": 3.947, "b": 17.549, "c": 12.576}, "sites": [["Sr", "4a", 0, 0.1116, 0], ["Sr", "4a", 0, 0.1286, 0.3516], ["Al", "4a", 0, 0.4531, 0.2649], ["Sb", "4a", 0, 0.2018, 0.6432], ["S", "4a", 0, 0.0147, 0.6783], ["S", "4a", 0, 0.2842, 0.9982], ["S", "4a", 0, 0.3272, 0.3044], ["S", "4a", 0, 0.3403, 0.6734], ["S", "4a", 0, 0.4911, 0.9226]], "relaxed_in": "r²SCAN", "starting_structure": "a calculated one from the Alexandria database"}, "ground_state": {"method": "r²SCAN", "program": "dft", "energy_above_hull_meV_per_atom": 34, "magnetic_order": "none"}, "notes_on_the_results": {"notes": ["The static permittivity is too unsure to count as a result. A vibration at Γ is imaginary, at 45i cm⁻¹, so in r²SCAN the crystal would distort, unless zero-point motion or heat holds it. The ions' response holds only at a minimum. Moving the atoms along the vibration at 45i cm⁻¹ would lower the space group to Cc. From the electrons and the real vibrations alone, the static permittivity would be 17.9 along a, 14.8 along b and 17.8 along c, with a mean of 16.8. That leaves out a polar vibration that came out imaginary or at zero, so a real crystal's value may be far higher for a field along that vibration's dipole.", "The lowest optical vibration's kinetic energy is 58% Sb and 38% S, and the highest one's 61% Al and 39% S.", "By site, the lowest vibration's kinetic energy is 58% Sb, 23% S3 and 14% S2."]}, "run_times": {"this_property": ["r²SCAN DFPT Γ-point phonons, permittivity and Born charges with their ground state (18 atoms, 40 k-points, further k-points of its own for the field's response): 3.5 min on 16 vCPUs (Intel Xeon)."]}}